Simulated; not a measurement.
{"material": "amorphous Si₄O₅N₂", "defect": "Zr in place of Si", "method": "These results are calculated by density functional theory, in the hybrid HSE06 unless a key names another functional. The film is modelled by 6 periodic cells, with no surface, which were chosen from 32 for a low energy, a wide gap and few dangling bonds. First learned NEP potentials quenched them from the melt at about 4 K/ps and a chosen density, with springs against gas molecules, and the learned PET-MAD-S 1.6 annealed those. r²SCAN then aged each by keeping whichever of over 100 local disturbances lowered it, and r²SCAN+rVV10 relaxed it to zero stress. Plain r²SCAN then relaxed its atoms once more. Each site is a random Si atom of a cell. The film only relaxes about the defect, and isn't melted or annealed with it, so an impurity that was there during growth may be bonded otherwise. Our plane-wave PAW DFT code relaxed each charge at fixed volume and spin, first in r²SCAN (500 eV) from distorted starts and from the neighbouring charges' structures, and then in HSE06 (450 eV) from the best of those, at the k-point (¼, ¼, ¼), with Γ too for the band edges. Spin–orbit coupling and zero-point motion are left out. Charged cells have Kumagai and Oba's correction, and vertical levels that of Gake et al., both in our own code, with the film's dielectric constants from perturbation theory in r²SCAN, at Γ in one to three of its cells.", "known_error": "In our tests, mostly on vacancies, H and main-group guests in oxides and nitrides, a site's thermodynamic level in HSE06 moved by 0.05 eV in VASP at the same structures (root mean square), by 0.2 in a cell four times as large, and by 0.2 with 60% more starts, which moved a mean of six sites by 0.1. Most hardly moved, and a few by 1 eV or more. Those starts moved HSE06's vertical levels by 0.4 eV, and formation energies in both HSE06 and r²SCAN by 0.2, apart from two sites in Si₃N₄. Where we compared them, HSE06's gaps of such cells lay from about 1.5 eV under measured ones (SiO₂ and AlN) to about 1 over (Nb₂O₅), so whether a level near an edge is in a real film's gap isn't settled.", "check_against_measurements": "We found no measured level of an identified defect in an amorphous nitride. In HSE06, eleven vertical levels in amorphous oxides were 0.9 eV from measured absorption, photoemission and detrapping energies (root mean square), which misses our bar of 0.6, though an absorption also has the attraction that these leave out. The error in a change was 1.2 eV, against 2.1 for predicting none. HSE06's thermodynamic levels in two silicate glasses failed against redox potentials in melts: under 80% of pairs were in order, and changes were worse than predicting none. A melt compensates each charge and these cells don't, and the errors follow the defect's charge, by about 1 eV for each unit.", "warnings": ["Some of these results are doubtful; see the notes after them."], "definitions": "A level is the Fermi level at which two relaxed charges are equal in energy, whatever barrier lies between them. A vertical level keeps the atoms of its first charge, and has no attraction between electron and hole. Each method's edges are its own highest filled and lowest empty levels of the same cell with nothing added. They can be tail states, and they and the film's own traps can lie on the miscoordinated atoms that a fast quench leaves. U is the level at which a charge gains an electron less that at which it loses one. It is given only at sites where every carrier is on or beside the defect, and the spin on the Zr changes in both steps with no bond between anions made or broken, so its mean needn't be the difference of the mean levels. A carrier counts as spread if under about half of it lies in a sphere of 15 atoms' volume. So small a cell can't hold a shallow, hydrogen-like state. A state with no unpaired electron is spin-restricted. Each method has its own state of each charge, which is the lowest that it found, except that one with a spread carrier has to be 0.7 eV lower to count, and one with a carrier trapped elsewhere 0.5 eV. Charges that weren't tried can be lower, as the film itself can trap further carriers. A bond is any contact within 0.45 Å of the covalent radii's sum that no third atom bridges at over 80°. Formation energies have the Fermi level at the method's own valence edge, and exchange atoms with ω-Zr and Si. They leave out what the glass itself gained, where undoing the defect shows a gain. If the Zr held all the change, its formal valence would be the charge plus 4. An atom's spin or share is that in its Voronoi cell.", "charges_tried": ["+1", "0", "−1"], "site": "2 of 6", "place_angstrom": [5.83, 2.75, 3.75], "bonds_of_the_Si_that_was_there_in_r2scan": "O at 1.60, O at 1.60, O at 1.61, N at 1.72 Å", "the_host_cells_atoms_by_number_of_bonds_in_r2scan": {"N": {"3": 20}, "O": {"2": 50}, "Si": {"4": 40}}, "structure_before_relaxing_made_from_the_r2scan_host": {"lattice_angstrom": [[11.634, -0.256, 0.171], [-0.246, 10.845, -0.217], [0.17, -0.221, 11.274]], "positions_angstrom": {"N1": [8.32, 10.47, 7.7], "N2": [6.98, 2.44, 10.48], "N3": [9.08, 9.71, 2.35], "N4": [3.96, 1.21, 9.97], "N5": [8.33, 8.08, 0.65], "N6": [2.62, 1.89, 1.25], "N7": [1.81, 10.09, 5.14], "N8": [1.41, 1.36, 3.61], "N9": [5.89, -0.08, 9.21], "N10": [10.74, 10.32, 4.77], "N11": [5.42, 3.19, 5.36], "N12": [10.48, 3.26, 8.0], "N13": [1.07, 9.55, 2.85], "N14": [8.21, -0.28, 4.99], "N15": [11.22, 9.08, 0.45], "N16": [10.86, 7.43, 2.22], "N17": [5.6, 4.95, 9.58], "N18": [10.18, 1.37, 3.58], "N19": [5.34, 3.08, 8.09], "N20": [-0.11, 7.8, 4.72], "O21": [5.24, 10.31, 4.9], "O22": [11.15, 0.43, 7.83], "O23": [4.52, 2.61, 2.85], "O24": [7.87, 3.74, 8.15], "O25": [1.38, 0.36, 10.49], "O26": [5.9, 7.86, 4.61], "O27": [11.75, 2.07, 5.91], "O28": [9.12, 4.36, 5.88], "O29": [1.71, 5.86, 5.17], "O30": [5.25, 1.02, 0.85], "O31": [6.88, 5.55, 5.53], "O32": [10.81, 0.75, 0.96], "O33": [8.95, 2.41, 1.3], "O34": [11.31, 6.09, 7.1], "O35": [4.63, 5.37, 6.89], "O36": [10.32, 8.5, 7.99], "O37": [0.43, 4.8, 9.52], "O38": [9.09, 1.88, 6.39], "O39": [10.16, 10.27, 9.82], "O40": [7.41, 8.49, 9.22], "O41": [11.44, 5.17, 3.67], "O42": [3.54, 6.33, 0.11], "O43": [1.93, 2.99, 10.53], "O44": [6.6, 1.35, 3.65], "O45": [4.68, 5.6, 4.21], "O46": [3.8, 8.44, 5.98], "O47": [1.3, 2.67, 8.06], "O48": [5.39, 4.92, 1.01], "O49": [9.62, 3.59, 10.44], "O50": [6.78, 3.88, 3.09], "O51": [9.83, 5.87, 9.06], "O52": [6.67, 6.44, 2.63], "O53": [2.02, 3.88, 3.31], "O54": [6.73, 1.18, 6.71], "O55": [2.93, 9.96, 7.92], "O56": [6.09, 7.11, 11.06], "O57": [4.26, 7.54, 2.4], "O58": [2.06, 6.27, 2.49], "O59": [3.76, 0.11, 2.95], "O60": [8.78, 6.82, 6.79], "O61": [7.9, 4.72, 0.89], "O62": [6.95, 9.66, 11.48], "O63": [6.14, 9.01, 7.02], "O64": [4.24, 1.04, 7.07], "O65": [9.13, 6.36, 4.19], "O66": [6.45, 9.67, 2.68], "O67": [0.09, 3.08, 1.82], "O68": [2.95, 4.62, 8.71], "O69": [2.01, 8.18, 0.84], "O70": [1.51, 8.06, 6.86], "Si71": [2.51, 9.27, 6.49], "Si72": [5.29, 8.89, 5.67], "Si73": [1.54, 2.6, 2.43], "Si74": [11.56, 1.11, 4.63], "Si75": [6.72, -0.16, 4.16], "Si76": [0.34, 9.4, 4.43], "Si77": [10.49, 4.37, 9.31], "Si78": [3.0, 7.06, 1.46], "Si79": [7.26, 8.17, 10.78], "Si80": [9.61, -0.23, 3.99], "Si81": [10.37, 1.9, 1.97], "Si82": [0.77, 6.97, 5.93], "Si83": [4.51, 4.57, 8.3], "Si84": [0.61, 8.67, 1.5], "Si85": [8.27, 3.31, 0.14], "Si86": [5.39, 4.93, 5.53], "Si87": [6.72, 4.99, 1.93], "Si88": [8.46, 5.8, 5.57], "Si89": [2.5, 1.51, 10.84], "Si90": [2.34, -0.09, 3.72], "Si91": [1.65, 3.8, 9.18], "Si92": [5.25, 5.72, 11.05], "Si93": [8.2, 0.55, 6.51], "Si94": [1.43, 5.33, 3.64], "Si95": [11.58, -0.48, 11.16], "Si96": [4.25, 0.28, 8.54], "Si97": [6.59, 3.53, 9.15], "Si98": [11.54, 2.0, 7.51], "Si99": [5.68, 1.1, 10.53], "Si100": [7.59, 9.44, 1.58], "Si101": [9.94, 10.1, 8.23], "Si102": [10.06, 6.89, 7.78], "Si103": [6.86, 9.72, 8.29], "Si104": [9.06, 3.33, 7.1], "Si105": [5.33, 6.9, 3.45], "Si106": [5.42, 2.12, 6.72], "Si107": [4.08, 1.36, 1.93], "Si108": [10.67, 6.61, 3.7], "Si109": [9.84, 8.48, 1.32], "Zr110": [5.83, 2.75, 3.75]}}, "gap_in_hse06_ev": 5.33, "gap_in_r2scan_ev": 4.35, "levels": [{"charges": "+1/0", "above_valence_edge_in_hse06_ev": 0.02, "below_conduction_edge_in_hse06_ev": 5.31, "above_valence_edge_in_r2scan_ev": -0.39, "notes_on_hse06": ["Here a carrier lies mainly on the film's atoms beyond the defect's first neighbours at charge +1, in a trap that the film has anyway or that the defect made."]}, {"charges": "0/−1", "above_valence_edge_in_hse06_ev": 3.77, "below_conduction_edge_in_hse06_ev": 1.56, "above_valence_edge_in_r2scan_ev": 2.98, "notes_on_hse06": ["Here a carrier lies mainly on the film's atoms beyond the defect's first neighbours at charge −1, in a trap that the film has anyway or that the defect made."]}], "states_in_hse06": [{"charge": "+1", "unpaired_electrons": 1, "carriers": "some trapped elsewhere in the film", "lowest_of_the_charges_tried_at_fermi_levels": "below 0.02 eV", "formation_energy_in_r2scan_ev": 0.91, "correction_included_in_hse06_ev": 0.52, "bonds_of_the_added_Zr": "O at 1.90, O at 1.92, O at 1.92, N at 2.04 Å", "atoms_with_most_spin": [{"atom": "N13", "spin": 0.57, "from_the_added_atom_angstrom": 6.3, "bonds": "Si at 1.75, Si at 1.75, Si at 1.79 Å"}, {"atom": "N8", "spin": 0.21, "from_the_added_atom_angstrom": 5.0, "bonds": "Si at 1.72, Si at 1.73, Si at 1.74 Å"}], "unpaired_electrons_tried_in_either_method": [1], "starts": {"HSE06": 3, "r²SCAN": 14}, "largest_force_ev_per_angstrom": 0.027, "relaxed_positions_of_atoms_that_moved_over_0.15_angstrom": {"N11": [5.36, 3.24, 5.53], "O23": [4.47, 2.7, 2.64], "O26": [5.88, 7.75, 4.73], "O44": [6.69, 1.05, 3.37], "O45": [4.83, 5.49, 4.17], "O48": [5.53, 5.04, 1.05], "O50": [7.28, 4.14, 2.93], "O52": [6.77, 6.62, 2.6], "O61": [7.99, 4.9, 0.61], "O66": [6.47, 9.34, 2.78], "Si75": [6.73, -0.35, 4.13], "Si87": [6.96, 5.22, 1.8], "Zr110": [6.07, 2.84, 3.66]}}, {"charge": "0", "unpaired_electrons": 0, "lowest_of_the_charges_tried_at_fermi_levels": "above 0.02 eV and below 3.77 eV", "formation_energy_in_r2scan_ev": 0.52, "bonds_of_the_added_Zr": "O at 1.89, O at 1.92, O at 1.92, N at 2.04 Å", "unpaired_electrons_tried_in_either_method": [0], "starts": {"HSE06": 1, "r²SCAN": 8}, "largest_force_ev_per_angstrom": 0.023, "relaxed_positions_of_atoms_that_moved_over_0.15_angstrom": {"N11": [5.37, 3.23, 5.52], "O23": [4.51, 2.69, 2.64], "O26": [5.84, 7.75, 4.72], "O44": [6.73, 1.01, 3.34], "O45": [4.81, 5.5, 4.17], "O48": [5.53, 5.02, 1.05], "O50": [7.27, 4.13, 2.94], "O52": [6.75, 6.61, 2.6], "O61": [7.99, 4.9, 0.62], "O66": [6.49, 9.31, 2.78], "Si75": [6.76, -0.38, 4.12], "Si87": [6.95, 5.21, 1.81], "Zr110": [6.1, 2.8, 3.66]}}, {"charge": "−1", "unpaired_electrons": 1, "carriers": "some trapped elsewhere in the film", "lowest_of_the_charges_tried_at_fermi_levels": "above 3.77 eV", "formation_energy_in_r2scan_ev": 3.5, "correction_included_in_hse06_ev": 0.24, "bonds_of_the_added_Zr": "O at 1.91, O at 1.91, O at 1.92, N at 2.09, O at 2.71 Å", "atoms_with_most_spin": [{"atom": "Si99", "spin": 0.65, "from_the_added_atom_angstrom": 4.8, "bonds": "O at 1.65, N at 1.76, N at 1.77 Å"}], "other_minima": [{"uncorrected_energy_over_this_in_hse06_ev": 1.18, "unpaired_electrons": 1, "carriers": "on or beside the defect"}], "unpaired_electrons_tried_in_either_method": [1], "starts": {"HSE06": 2, "r²SCAN": 9}, "largest_force_ev_per_angstrom": 0.034, "relaxed_positions_of_atoms_that_moved_over_0.15_angstrom": {"N2": [7.65, 3.09, 10.49], "N4": [3.7, 1.03, 9.94], "N6": [2.37, 1.64, 1.23], "N9": [5.63, -0.32, 9.11], "N11": [5.35, 3.21, 5.5], "N17": [5.74, 5.15, 9.55], "N19": [5.54, 3.1, 8.26], "O23": [4.58, 2.5, 2.13], "O24": [7.9, 4.05, 7.95], "O25": [1.08, 0.48, 10.39], "O26": [5.75, 7.71, 4.7], "O28": [9.3, 4.37, 5.8], "O30": [4.7, 0.2, 0.74], "O32": [10.52, 0.79, 0.95], "O33": [9.12, 2.84, 1.42], "O35": [4.77, 5.45, 6.93], "O37": [0.71, 4.99, 9.21], "O39": [9.97, 10.18, 9.85], "O44": [6.62, 1.19, 3.49], "O45": [4.87, 5.4, 4.11], "O48": [5.77, 5.15, 0.96], "O49": [10.3, 3.94, 10.7], "O50": [7.22, 4.16, 2.92], "O51": [9.97, 5.98, 9.04], "O52": [6.78, 6.7, 2.65], "O55": [2.67, 10.03, 7.84], "O56": [6.01, 7.35, 11.08], "O59": [3.71, 0.2, 3.15], "O61": [8.41, 5.28, 0.92], "O62": [7.03, 9.78, 11.54], "O63": [6.2, 8.87, 6.97], "O64": [4.16, 1.17, 7.11], "O66": [6.46, 9.5, 2.76], "O68": [3.13, 4.5, 8.66], "Si77": [10.74, 4.53, 9.28], "Si83": [4.69, 4.59, 8.34], "Si85": [8.72, 3.83, 0.16], "Si87": [7.12, 5.34, 1.84], "Si89": [2.3, 1.48, 10.8], "Si92": [5.38, 5.85, 11.03], "Si95": [11.36, -0.43, 11.18], "Si96": [4.05, 0.26, 8.46], "Si97": [6.86, 3.75, 9.23], "Si99": [5.31, 0.63, 10.56], "Si106": [5.43, 2.18, 6.86], "Si107": [3.89, 1.1, 1.79], "Zr110": [5.86, 2.95, 3.49]}}], "notes_on_the_results": {"warnings": ["HSE06 often shares a hole between two O in silica, as at five of our six sites of Al there, where spin resonance finds it on one."]}}